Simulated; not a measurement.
{"formula": "AuSnAs2", "space_group": "C2/m", "property": "optical response and colour of a metal", "method": {"name": "r²SCAN", "program": "dft", "known_error": "In our tests on 21 metals, its reflectance near 633 nm missed the measured one by 4 percentage points in the median, but by 19 to 28 in copper, TiN and AuAl₂, and in an earlier test by 38 in VN."}, "notes": ["The spectrum is that of independent particles, without local fields or spin–orbit coupling. The free electrons' damping isn't calculated, but taken as 0.1 eV. The transitions between bands are smeared by 0.1 eV, and their lifetimes, which would smooth peaks and dips, are left out.", "A reflectance is a flat surface's at normal incidence, and the colour is that of its mirror reflection in daylight. They and ε are means over polarisations. The film is free-standing and has that mean ε, and the sunlight is AM1.5G. The sphere is far smaller than the wavelength, and a value for a range is a mean over photon energy. The dip is the lowest clear local minimum from 390 to 750 nm, and its place is only rough.", "r²SCAN puts the filled d bands of Au too high, so any transitions from them begin too low, in a true metal by some tenths of an eV.", "The lowest plasmon is taken as the first energy at which ε₁ rises through zero with an ε₂ under 2, or under 5 if that zero is sharp. The strongest peak of energy loss can lie far higher. Over 8 eV ε₁ often grazes zero, so the plasmon can be many eV wide, and another zero could have counted. Its energy hasn't been tested against measurement."], "values": {"unscreened_plasma_energy_of_free_electrons_eV": 5.95, "least_unscreened_plasma_energy_over_polarisations_eV": 4.92, "polarisation_of_plasmon_and_onset": "in the direction in which the crystal conducts best", "lowest_plasmon_eV": 14.88, "interband_onset_eV": null, "reflectance_percent": {"450 nm": 55, "550 nm": 55, "633 nm": 57, "650 nm": 58}, "permittivity_at_633_nm": {"ε1": -7.1, "ε2": 22}, "dip_in_reflectance": {"wavelength_nm": 530, "reflectance_percent": 54}, "interband_ε2": {"0.5 eV": 19, "0.75 eV": 26, "1 eV": 33, "1.25 eV": 35, "1.5 eV": 30, "2 eV": 21, "3 eV": 18, "5 eV": 6.9}, "plasmonic_quality_−ε1/ε2_at_633_nm": 0.32, "colour_CIELAB": {"L*": 79, "a*": 2, "b*": 0, "C*": 2}, "sunlight_absorbed_by_an_opaque_piece_percent": 37, "daylight_through_a_10_nm_film_percent": 22, "width_of_hyperbolic_range_eV": 0.0, "absorption_of_a_small_sphere_in_water_um2_per_um3": {"400 to 700 nm": 13, "700 to 1350 nm": 5.4}, "mean_interband_ε2_from_800_to_2500_nm": 30}, "structure": {"cell": {"a": 11.521, "b": 3.659, "c": 4.52, "beta": 108.84}, "sites": [["Au", "2a", 0, 0, 0], ["Sn", "2d", 0, 0.5, 0.5], ["As", "4i", 0.2338, 0, 0.1657]], "relaxed_in": "r²SCAN", "starting_structure": "a calculated one from the Alexandria database"}, "ground_state": {"method": "r²SCAN", "program": "dft", "energy_above_hull_meV_per_atom": 11, "magnetic_order": "none"}, "notes_on_the_results": {"notes": ["The free electrons' plasma energy is 5.95 eV (6.7 at 7° from c, 6.0 along b and 4.9 nearly perpendicular to the bc plane). The plasmon is given for light polarised in the direction in which the crystal conducts best. That polarisation's ε₁ first rises through zero at 2.38 eV, but with an ε₂ of 14 that is too damped to count as a plasmon. The lowest zero that is sharp, or has little loss, is the plasmon at 14.88 eV.", "Up to 8 eV, the mean ε₂ of the transitions between bands has a local peak of 35 at 1.2 eV. For light polarised in the direction in which the crystal conducts best, the ε₂ of the transitions between bands is already over 1 at 0.3 eV, the lowest energy that is looked at, so no onset is given. A clear window, in which it stays under 1 just above the plasmon, is looked for only where the plasmon lies under 5 eV.", "At 633 nm, by axis, ε is −22 + 37i nearly perpendicular to the bc plane, −2.2 + 14i at 8° from c and 2.8 + 16i along b. Depending on the polarisation, the reflectance runs from 47 to 74%, a contrast of 27 points.", "The absorption of a small sphere of it in water has no strong, clear peak between 0.5 and 5 eV, but rises to 77 μm² per μm³ by 5 eV. The sphere's plasmon needs ε₁ near −3.5 and a small ε₂.", "From 1.66 eV to 3.34 eV, ε₁ is negative for one polarisation and positive for another, and that is the widest of several such stretches. But to count as hyperbolic it has to be larger in size than ε₂ in both, and no such range is 0.05 eV wide. Within that stretch it comes nearest at 2.32 eV, where ε is −15 + 24i nearly perpendicular to the bc plane and 6.5 + 18i along b."]}, "run_times": {"this_property": ["r²SCAN single point with independent-particle optics (4 atoms, 768 k-points, 384-point k-mesh for the optics, 60 bands, k·p interpolation between the k-points): 65 s on 4 vCPUs (AMD EPYC)."]}}